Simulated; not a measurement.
{"step": "CCHCH2CHCCH2CH2CO* + O* → CCHCH2CHCCHCH2CO* + OH*", "face": "Pt(111)", "about": "Part of a network of reactions for the thermal atomic layer deposition of Pt on itself. The slab was cut from the crystal at rev-vdW-DF2's lattice (a = 3.954 Å), and is 6.8 Å thick, with its lowest 50% of atoms held. In rev-vdW-DF2's tests of this slab with Cl, CO and an adatom, a finer k-mesh than the energies' moved an energy of adsorption by up to 0.02 eV (1.5%), a wider cell (where the site was the same) by 0.03 eV (1.7%), and more held layers by 0.04 eV (2.7%), where the percentages are of those energies' mean size.", "method": "Plane-wave PAW DFT in our DFT code. rev-vdW-DF2 made the structures and vibrations, from starts that learned potentials proposed, and r²SCAN+rVV10, optB88-vdW and RPBE are single points on those structures. optB88-vdW is close kin to rev-vdW-DF2, so their agreement shows little, and RPBE has no dispersion, so it binds large fragments too weakly. A star marks what is adsorbed. Each fragment is alone in its cell on a clean face, where a film that grows is crowded and rough. Energies are electronic, with no zero-point energy unless they say so. The slab is Pt100, with its lowest 50 atoms held, in a cell of 1.69 nm² by 25 Å, with a dipole correction. Its k-mesh is 2×2 shifted for structures and 2×2 shifted for energies, which are extrapolated from a Gaussian smearing of 0.2 eV. Each energy had a search for lower electronic states. rev-vdW-DF2's also tested for a magnet, and the other methods have spin only where it found one. Wavenumbers are with the slab held still, so by the reduced mass the stretch of a bond to one of its atoms is too low, by up to about half where that atom is much the lighter. Reactants and products are each at their lowest found, and apart, from runs that aren't among those timed here. Atoms count as bonded within 1.22 times the sum of their covalent radii plus 0.1 Å, and hollows of different stacking aren't told apart.", "search": "The learned potential PET-MAD began 18 scans and 40 guesses with the bonds half made, and refined the lowest, which it also tried at 24 other places. Another learned potential climbed from 32 copies of the lowest tops. DFT tried 3 of the lowest paths, and a lower one may exist. Moves between sites and conformers are taken to be faster than the step. One calculator jumped between all these structures, which is the likely cause of any warning on its trajectory's energy.", "known_errors": ["Against 15 barriers of small molecules on Ru, Rh, Ir and NiAl, derived from measurements (three are those of functionals that match molecular beams, one of them RPBE), the mean absolute error was 0.41 eV (46% of the mean size) in rev-vdW-DF2, 0.50 (55%) in r²SCAN+rVV10, 0.35 (39%) in optB88-vdW and 0.16 (18%) in RPBE. On average rev-vdW-DF2 put the 7 from the gas 0.56 eV (77%) too low, the 5 splittings on the surface 0.29 eV (31%) too low and the 3 recombinations 0.28 eV (22%) too high. In rev-vdW-DF2, 29 differences between them of over 0.2 eV (0.87 on average) were 58% off, and 86% had the right sign. So rev-vdW-DF2 missed our pass mark (0.2 eV and 25%, with differences under 50% off and 85% right in sign). RPBE met it. Trends between faces are barely tested. No measured case had a halogen, a precursor or a large ligand, or was on Mo or a silicide.", "A random 162 steps were searched again on PET-MAD alone, about three times as hard and from another seed. In rev-vdW-DF2 its top was over 0.1 eV lower (about 14% of a typical barrier) in 24, and that much higher in 11. Only 10 of the lower ones were converged saddles that lead to the products, and those were at most 0.5 eV lower.", "As a test of the program alone, VASP made r²SCAN+rVV10 single points on the same structures for 1099 steps of smaller fragments without spin. Its barriers differed from our DFT code's by a mean 0.004 eV (0.6% of their mean size), and by at most 0.03."], "outcome": "The top is a saddle that was converged on DFT's forces, with a negative curvature along its mode. DFT relaxations from its two sides gave the structures before and after it. Those could stop at 0.05 eV/Å, so either may be a shelf and no true minimum.", "top_above_the_reactants_eV": {"rev-vdW-DF2": 1.49, "r²SCAN+rVV10": 1.64, "optB88-vdW": 1.49, "RPBE": 1.55, "range": "0.15 eV, 10% of their mean size (0.15 eV without RPBE)"}, "reaction_energy_eV": {"rev-vdW-DF2": 0.04, "r²SCAN+rVV10": 0.02, "optB88-vdW": 0.1, "RPBE": 0.05, "range": "0.08 eV, of values near zero (0.08 eV without RPBE)", "signs": "too near zero to tell"}, "rates": {"about": "By transition-state theory, at kT/h over the highest in free energy of the top and the two sides, with no tunnelling, diffusion or count of equivalent paths. Where two fragments meet, a constant is per site, and is to be multiplied by both coverages. The adsorbate's atoms vibrate harmonically on a rigid slab, with imaginary modes and those under 50 cm⁻¹ raised to that, which understates the entropy of what is loosely bound.", "°C": [200, 300, 400], "forward": {"rev-vdW-DF2_zero_point_change_to_the_top_eV": -0.18, "rev-vdW-DF2_prefactor_over_the_top_at_300_°C_per_s": "1.6e+13", "log10_rate_constant_per_s": {"rev-vdW-DF2": [-0.8, 1.7, 3.5], "r²SCAN+rVV10": [-2.4, 0.4, 2.3], "optB88-vdW": [-0.8, 1.7, 3.5], "RPBE": [-1.4, 1.2, 3.1], "range": [1.6, 1.3, 1.2], "range_without_RPBE": [1.6, 1.3, 1.2]}}, "backward": {"rev-vdW-DF2_zero_point_change_to_the_top_eV": -0.16, "rev-vdW-DF2_prefactor_over_the_top_at_300_°C_per_s": "7.4e+12", "log10_rate_constant_per_s": {"rev-vdW-DF2": [-0.8, 1.6, 3.3], "r²SCAN+rVV10": [-2.7, 0.1, 2.0], "optB88-vdW": [-0.3, 2.1, 3.7], "RPBE": [-1.4, 1.1, 2.9], "range": [2.4, 2.0, 1.7], "range_without_RPBE": [2.4, 2.0, 1.7]}}}, "in_rev-vdW-DF2": {"apart": {"CCHCH2CHCCH2CH2CO*": "C to 3 Pt; C to 1 Pt (×3); C to 2 Pt", "O*": "O to 3 Pt", "CCHCH2CHCCHCH2CO*": "C to 3 Pt; C to 1 Pt (×4); C to 2 Pt", "OH*": "O to 2 Pt"}, "along_the_path": {"before": {"eV_against_the_top_on_the_structures_mesh": -1.36, "parting_C10–H11_Å": 1.11, "forming_H11–O18_Å": 3.48, "bonded": "C to 3 Pt; C to 1 Pt (×3); C to 2 Pt; O to 3 Pt"}, "top": {"eV_against_the_top_on_the_structures_mesh": 0.0, "parting_C10–H11_Å": 1.47, "forming_H11–O18_Å": 1.23, "bonded": "C to 3 Pt; C to 1 Pt (×3); C to 2 Pt; O to 3 Pt"}, "after": {"eV_against_the_top_on_the_structures_mesh": -1.43, "parting_C10–H11_Å": 3.86, "forming_H11–O18_Å": 0.98, "bonded": "C to 3 Pt; C to 1 Pt (×4); C to 2 Pt; O to 2 Pt"}}, "at_the_top": {"bonds_to_the_slab_Å": {"C1–Pt(s)": [1.97, 1.99, 2.13], "C2–Pt(s)": [2.19], "C7–Pt(s)": [2.08], "C9–Pt(s)": [2.14, 2.21], "C16–Pt(s)": [2.0], "O18–Pt(s)": [2.13, 2.18, 2.22]}, "own_bonds_Å": {"C1–C2": 1.41, "C2–C4": 1.51, "C4–C7": 1.53, "C7–C9": 1.49, "C9–C10": 1.44, "C10–C13": 1.52, "C13–C16": 1.54, "C16–O17": 1.2, "H11–O18": 1.23}, "bader_charge_e": -0.75, "bader_charges_e": {"C1": -0.24, "C2": -0.03, "C4": 0.06, "C7": -0.04, "C9": -0.14, "C10": -0.12, "C13": 0.03, "C16": 0.94, "O17": -1.06, "O18": -0.85}, "work_function_eV": {"clean": 5.94, "with_it": 5.16}, "d_band_centre_of_the_bonded_atoms_when_clean_eV": -2.17, "largest_move_of_a_slab_atom_Å": 0.33, "wavenumbers_cm-1": "1509i 58 104 142 217 223 251 283 290 295 335 340 362 394 433 461 467 505 539 564 609 661 728 795 832 854 874 887 929 977 989 1016 1073 1150 1169 1176 1184 1195 1237 1244 1270 1313 1348 1365 1393 1402 1717 2838 2852 2935 2959 2970 2985 3031", "structure_Å": "C1 0.00 0.00 1.21; C2 -0.99 0.43 2.12; H3 -0.81 1.36 2.67; C4 -1.95 -0.54 2.77; H5 -1.53 -0.84 3.75; H6 -2.89 0.00 2.98; C7 -2.29 -1.82 1.99; H8 -3.11 -2.33 2.52; C9 -1.14 -2.74 1.75; C10 -0.95 -3.73 2.77; H11 -2.07 -4.50 2.24; H12 -1.32 -3.41 3.76; C13 0.22 -4.70 2.87; H14 0.45 -4.90 3.93; H15 0.00 -5.66 2.36; C16 1.51 -4.16 2.23; O17 2.45 -3.78 2.88; O18 -2.78 -4.93 1.33; Pt(s) 0.07 -1.76 0.28; Pt(s) -1.57 0.88 0.06; Pt(s) 1.45 0.80 0.15; Pt(s) -2.93 -1.56 0.03; Pt(s) -1.37 -4.00 -0.05; Pt(s) 1.50 -4.14 0.23; Pt(s) -4.33 -4.03 0.02; Pt(s) -2.82 -6.63 0.04"}}, "notes": ["Whatever has over nine atoms other than H is in a wider cell than the rest. Each energy is taken against its own cell's clean slab."], "run_times": ["a search for a fragment's poses with the learned potential PET-MAD (117 atoms): 1,149 s on 16 vCPUs (AMD EPYC).", "a search for a step's saddles with the learned potential PET-MAD (118 atoms): 2,273 s on 16 vCPUs (AMD EPYC).", "rev-vdW-DF2 search for a saddle and its ends in our DFT code, with the learned potential PET-MAD choosing the steps (118 atoms): 1,997 s on 16 vCPUs (AMD EPYC).", "rev-vdW-DF2 relaxation of a slab in our DFT code (100 atoms): 124 s on 16 vCPUs (Intel Xeon).", "rev-vdW-DF2 single point on a slab in our DFT code, with a search for lower electronic states, 3 runs (100 to 118 atoms): 39 to 1,124 s each on 16 vCPUs (AMD EPYC, Intel Xeon).", "r²SCAN+rVV10 single point on a slab in our DFT code, with a search for lower electronic states, 2 runs (100 to 118 atoms): 258 to 487 s each on 16 vCPUs (AMD EPYC, Intel Xeon).", "optB88-vdW single point on a slab in our DFT code, with a search for lower electronic states, 2 runs (100 to 118 atoms): 83 to 115 s each on 16 vCPUs (AMD EPYC).", "RPBE single point on a slab in our DFT code, with a search for lower electronic states, 2 runs (100 to 118 atoms): 71 to 174 s each on 16 vCPUs (AMD EPYC, Intel Xeon).", "searches for saddles and their ends with a learned potential, and not DFT (118 atoms): 21 s on one shared H100.", "rev-vdW-DF2 force constants of an adsorbate by finite differences in our DFT code, 3 runs (118 atoms): 2,555 to 3,403 s each on 16 vCPUs (Intel Xeon)."]}